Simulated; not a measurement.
{"formula": "MnAuSn", "space_group": "F-43m", "property": "Bader charges", "method": {"name": "r²SCAN, with Bader's analysis of the density", "program": "our DFT code", "known_error": "In our tests on over 100 crystals, our DFT code's and VASP's mean charges of an element differed by 0.01 e in the median, and by about 0.3 e at most, in perchlorates, where our DFT code's match a calculation with all the electrons."}, "notes": ["A Bader charge is not an oxidation state: in a salt it's usually smaller, and in an alloy it also counts how the atoms share the space.", "Our own script averages the atoms' charges, and gives any maximum of the density on a bond between two like atoms of a non-metal or metalloid to those atoms.", "Electrons between the atoms, as in an electride, count as an atom's unless the density has a maximum there.", "The values leave out spin–orbit coupling.", "The remaining notes are on the crystal's structure and ground state.", "r²SCAN can give a metal moments that are too large, or that the real one lacks, and can choose the wrong order.", "r²SCAN's large moments on Mn made several metals' volumes over 5% too large in our tests."], "structure": {"cell": {"a": 6.344}, "sites": [["Mn", "4a", 0, 0, 0], ["Au", "4c", 0.25, 0.25, 0.25], ["Sn", "4b", 0.5, 0.5, 0.5]], "relaxed_in": "r²SCAN", "starting_structure": "a calculated one from the Materials Project"}, "values": {"mean_charges_e": {"Mn": 0.92, "Au": -1.34, "Sn": 0.42}, "mean_basin_volumes_Å3": {"Mn": 14.3, "Au": 26.1, "Sn": 23.4}}, "ground_state": {"method": "r²SCAN", "program": "our DFT code", "energy_above_hull_meV_per_atom": 0, "magnetic_order": "ferromagnetic"}, "run_times": {"this_property": ["Our DFT code, r²SCAN single point with Bader charges (3 atoms, 15×15×15 k-mesh, spin-polarised): 44 s on 4 vCPUs (AMD EPYC)."]}}